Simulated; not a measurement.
{"formula": "Mn4AlGeC2", "space_group": "P-6m2", "property": "orbital make-up of the electronic states", "method": {"name": "r²SCAN, with Löwdin's projections of the states", "program": "our DFT code", "known_error": "In our tests on 61 crystals, our DFT code and VASP agreed within 0.05 eV on a centre and 1 point on a share nine times in ten, but another choice of orbitals often changes a share by 10 to 60% of itself, and typically moves a centre by 0.1 eV, or by 0.3 for an early metal's d and 0.7 for a metal's p."}, "notes": ["Our DFT code projects the states on free atoms' orbitals, made orthogonal by Löwdin's method, and our own script averages over energy, so counts and shares are approximate.", "A shell's centre is the mean energy of the middle 80% of its filled states, over all its element's atoms, and its marks are the means around their 10% and 90% points. Its count includes its share of the bonds, so a formally empty shell has one too.", "Energies are from the Fermi level, and states are counted down to −12 eV, or −17 for Al 3p, Ge 4s, Ge 4p and C 2p. A shell may have gaps between its marks, so its centre is a mean and needn't be a level. Weight in a distant band can pull a mark far out, and the centre too.", "Densities of states are of both spins, and are converged to about 5%, except beside narrow peaks and in dips. Those at the Fermi level are averaged over about 0.1 eV, so beside a steep edge they take in its tail.", "The rest of the states lies in shells that aren't named, such as most elements' outer s, or in no orbital, as between the atoms. Most metals' empty p shells aren't projected on, so their neighbours' counts and shares take in part of that weight.", "The remaining notes are on the crystal's structure and ground state.", "r²SCAN can give a metal moments that are too large, or that the real one lacks, and can choose the wrong order."], "structure": {"cell": {"a": 2.874, "c": 12.496}, "sites": [["Mn", "2g", 0, 0, 0.3416], ["Mn", "2h", "1/3", "2/3", 0.1681], ["Al", "1a", 0, 0, 0], ["Ge", "1d", "1/3", "2/3", 0.5], ["C", "2i", "2/3", "1/3", 0.2529]], "relaxed_in": "r²SCAN", "starting_structure": "a calculated one, made by putting other elements into a structure from the Materials Project or the Crystallography Open Database and relaxing it with the learned potential PET-OMat"}, "values": {"filled_shells": {"Mn 3d": {"electrons_per_atom": 5.7, "centre_eV": -2.99, "lower_mark_eV": -5.8, "upper_mark_eV": -1.0}, "Al 3p": {"electrons_per_atom": 2.4, "centre_eV": -3.9, "lower_mark_eV": -7.9, "upper_mark_eV": -1.2}, "Ge 4s": {"electrons_per_atom": 1.5, "centre_eV": -9.55, "lower_mark_eV": -12.7, "upper_mark_eV": -4.5}, "Ge 4p": {"electrons_per_atom": 2.9, "centre_eV": -4.72, "lower_mark_eV": null, "upper_mark_eV": -1.5}, "C 2p": {"electrons_per_atom": 3.4, "centre_eV": -5.48, "lower_mark_eV": -7.3, "upper_mark_eV": -3.3}}, "states_at_the_fermi_level_per_eV_per_atom": 0.47, "mean_states_per_eV_per_atom_in_ranges_from_the_fermi_level": {"−1.5 to 0 eV": 0.42, "−0.3 to 0 eV": 0.28, "0 to 0.3 eV": 0.64, "0 to 1.5 eV": 0.57}, "shares_at_the_fermi_level_percent": {"Mn 3d": 75, "C 2p": 8, "Ge 4p": 6, "Al 3p": 4, "Ge 4s": 1, "the rest": 6}, "states_at_the_fermi_level_per_eV_per_atom_of_its_element": {"Mn 3d": 0.71, "Al 3p": 0.15, "Ge 4s": 0.039, "Ge 4p": 0.21, "C 2p": 0.16}}, "ground_state": {"method": "r²SCAN", "program": "our DFT code", "energy_above_hull_meV_per_atom": 56, "magnetic_order": "antiferromagnetic"}, "notes_on_the_results": {"notes": ["Part of Ge 4p lies far down, among the s bands, which pull its lower mark down to −10.0 eV, so that isn't given as a value.", "Within 1.5 eV of the Fermi level the density of states, per eV and atom and averaged over about 0.1 eV, is highest (1.00) at the upper end of that range. Within 1.5 eV of the Fermi level it is lowest (0.24) at −0.20 eV."]}, "run_times": {"this_property": ["Our DFT code, r²SCAN single point with density of states (8 atoms, 588 k-points, 4,056-point k-mesh for the density of states, spin-polarised): 49 s on 16 vCPUs (AMD EPYC)."]}}